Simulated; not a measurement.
{"formula": "Na2YbCdSb2", "space_group": "Pmc2_1", "property": "Raman spectrum", "method": {"name": "harmonic modes at Γ, from force constants by displacements in r²SCAN+rVV10, and Born charges and Raman tensors by perturbation theory in r²SCAN, with Placzek's formula for a powder's areas at 532 nm and 300 K, off resonance", "program": "The DFT code, with our own scripts for the modes, their symmetries and their areas", "known_error": "In our tests on 40 insulators, half of 110 measured Raman lines were met within 1.4%, and nine in ten within 7%."}, "notes": ["Strongest means of largest area. Widths aren't calculated, and a narrow line may stand taller.", "Only a few kinds of bond are examined in naming a mode's motion, so it may also stretch others.", "Stability away from Γ wasn't calculated.", "The remaining notes are on the crystal's structure and ground state.", "r²SCAN binds trivalent Yb too weakly, by about 0.6 eV for each Yb atom beyond its usual error, and divalent YbCl₂ by 0.4, in our tests against measurement.", "r²SCAN puts ytterbium's filled 4f states too high, so the real gap may be much wider than r²SCAN's."], "caution": "Some of these results are doubtful; see the notes after them.", "values": {"lines_allowed_by_symmetry": 33, "strongest_line_cm-1": null, "strongest_line_percent_of_area": null, "strongest_line_efficiency_1e-9_per_cm_per_sr": null, "total_efficiency_1e-9_per_cm_per_sr": null, "lines": [{"frequency_cm-1": 46, "symmetry": "A2", "area_percent_of_strongest": null, "kinetic_energy_and_motion": "Sb 53%, Cd 43%"}, {"frequency_cm-1": 47, "symmetry": "A1", "area_percent_of_strongest": null, "kinetic_energy_and_motion": "Sb 43%, Yb 37%, Cd 15%"}, {"frequency_cm-1": 58, "symmetry": "B2", "area_percent_of_strongest": null, "kinetic_energy_and_motion": "Sb 38%, Cd 37%, Yb 17%"}, {"frequency_cm-1": 59, "symmetry": "B1", "area_percent_of_strongest": null, "kinetic_energy_and_motion": "Sb 46%, Yb 29%, Cd 24%"}, {"frequency_cm-1": 63, "symmetry": "A1", "area_percent_of_strongest": null, "kinetic_energy_and_motion": "Cd 44%, Yb 31%, Sb 24%"}, {"frequency_cm-1": 69, "symmetry": "A2", "area_percent_of_strongest": null, "kinetic_energy_and_motion": "Yb 97%"}, {"frequency_cm-1": 69, "symmetry": "A1", "area_percent_of_strongest": null, "kinetic_energy_and_motion": "Yb 53%, Sb 21%, Cd 18%"}, {"frequency_cm-1": 73, "symmetry": "B2", "area_percent_of_strongest": null, "kinetic_energy_and_motion": "Cd 48%, Sb 27%, Yb 23%"}, {"frequency_cm-1": 85, "symmetry": "A1", "area_percent_of_strongest": null, "kinetic_energy_and_motion": "Sb 36%, Cd 25%, Na 22%"}, {"frequency_cm-1": 86, "symmetry": "B2", "area_percent_of_strongest": null, "kinetic_energy_and_motion": "Yb 66%, Sb 16%"}, {"frequency_cm-1": 87, "symmetry": "A2", "area_percent_of_strongest": null, "kinetic_energy_and_motion": "Sb 86%"}, {"frequency_cm-1": 94, "symmetry": "B1", "area_percent_of_strongest": null, "kinetic_energy_and_motion": "Yb 34%, Sb 32%, Na 30%"}, {"frequency_cm-1": 97, "symmetry": "B2", "area_percent_of_strongest": null, "kinetic_energy_and_motion": "Sb 41%, Yb 34%, Na 21%"}, {"frequency_cm-1": 101, "symmetry": "A1", "area_percent_of_strongest": null, "kinetic_energy_and_motion": "Na 47%, Sb 30%"}, {"frequency_cm-1": 113, "symmetry": "A1", "area_percent_of_strongest": null, "kinetic_energy_and_motion": "Sb 48%, Na 42%"}, {"frequency_cm-1": 116, "symmetry": "B1", "area_percent_of_strongest": null, "kinetic_energy_and_motion": "Na 65%, Sb 22%"}, {"frequency_cm-1": 118, "symmetry": "B2", "area_percent_of_strongest": null, "kinetic_energy_and_motion": "Na 63%, Sb 24%"}, {"frequency_cm-1": 119, "symmetry": "A2", "area_percent_of_strongest": null, "kinetic_energy_and_motion": "Na 86%"}, {"frequency_cm-1": 121, "symmetry": "B2", "area_percent_of_strongest": null, "kinetic_energy_and_motion": "Sb 71%, Cd 17%; stretches Cd–Sb"}, {"frequency_cm-1": 123, "symmetry": "A1", "area_percent_of_strongest": null, "kinetic_energy_and_motion": "Sb 62%, Cd 25%; stretches Cd–Sb"}, {"frequency_cm-1": 126, "symmetry": "B2", "area_percent_of_strongest": null, "kinetic_energy_and_motion": "Sb 77%"}, {"frequency_cm-1": 130, "symmetry": "A1", "area_percent_of_strongest": null, "kinetic_energy_and_motion": "Na 58%, Sb 34%"}, {"frequency_cm-1": 140, "symmetry": "B2", "area_percent_of_strongest": null, "kinetic_energy_and_motion": "Sb 37%, Cd 33%, Na 24%; stretches Cd–Sb"}, {"frequency_cm-1": 140, "symmetry": "A1", "area_percent_of_strongest": null, "kinetic_energy_and_motion": "Sb 43%, Cd 33%, Na 17%; stretches Cd–Sb"}, {"frequency_cm-1": 142, "symmetry": "B1", "area_percent_of_strongest": null, "kinetic_energy_and_motion": "Sb 49%, Cd 45%; stretches Cd–Sb"}, {"frequency_cm-1": 142, "symmetry": "A2", "area_percent_of_strongest": null, "kinetic_energy_and_motion": "Sb 46%, Cd 42%; stretches Cd–Sb"}, {"frequency_cm-1": 144, "symmetry": "B2", "area_percent_of_strongest": null, "kinetic_energy_and_motion": "Na 85%"}, {"frequency_cm-1": 169, "symmetry": "A2", "area_percent_of_strongest": null, "kinetic_energy_and_motion": "Na 86%"}, {"frequency_cm-1": 171, "symmetry": "B2", "area_percent_of_strongest": null, "kinetic_energy_and_motion": "Na 86%"}, {"frequency_cm-1": 171, "symmetry": "A1", "area_percent_of_strongest": null, "kinetic_energy_and_motion": "Na 88%"}, {"frequency_cm-1": 175, "symmetry": "B1", "area_percent_of_strongest": null, "kinetic_energy_and_motion": "Na 89%"}, {"frequency_cm-1": 196, "symmetry": "A1", "area_percent_of_strongest": null, "kinetic_energy_and_motion": "Na 92%"}, {"frequency_cm-1": 199, "symmetry": "B2", "area_percent_of_strongest": null, "kinetic_energy_and_motion": "Na 94%"}], "optical_modes_by_where_symmetry_allows_them": {"Raman": "6A2", "Raman and infrared": "11A1 + 5B1 + 11B2"}, "mean_electronic_permittivity": null}, "structure": {"cell": {"a": 4.616, "b": 9.124, "c": 7.695}, "sites": [["Na", "2a", 0, 0.1696, 0], ["Na", "2b", 0.5, 0.0773, 0.316], ["Yb", "2a", 0, 0.4441, 0.3753], ["Cd", "2b", 0.5, 0.313, 0.7116], ["Sb", "2a", 0, 0.1573, 0.5961], ["Sb", "2b", 0.5, 0.3811, 0.0911]], "relaxed_in": "r²SCAN+rVV10", "starting_structure": "a calculated one from the Materials Project"}, "ground_state": {"method": "r²SCAN+rVV10", "program": "dft", "energy_above_hull_meV_per_atom": 0, "magnetic_order": "none"}, "notes_on_the_results": {"notes": ["In r²SCAN+rVV10 the crystal has almost no gap, so any laser would be in resonance.", "In r²SCAN+rVV10 the gap is only 0.09 eV, under our limit of 0.1 eV, below which the response to a field may not be converged.", "In r²SCAN+rVV10 the least direct gap is only 0.10 eV, under our limit of 0.7 eV, below which a response of third order depends strongly on the gap, and may not be converged.", "The program's own bound on the numerical error of the Raman tensors, in r²SCAN, stayed over a quarter of their largest entry on the meshes that were tried. That happens where the bands are light and the gap is narrow, and here the gap on the k-mesh is about 0.1 eV. So the lines' areas, the permittivity and any longitudinal frequency are unsettled, and nothing that rests on them counts as a value.", "Its lines under 50 cm⁻¹ aren't counted among the strongest, in the shares or in the efficiencies. They lie close to the laser's own line, and their areas go nearly as the inverse square of an unsure frequency. As calculated, and in percent of the strongest line above 50 cm⁻¹, those areas are 26 at 46 and 238 at 47 cm⁻¹.", "By the unsettled areas, the line of largest area above 50 cm⁻¹, at 140 cm⁻¹ and of symmetry A1, has an efficiency of 22943 × 10⁻⁹ per cm and steradian, and 16% of the area of all the transverse lines above 50 cm⁻¹. Together, they have 143682 × 10⁻⁹ per cm and steradian.", "The line at 101 cm⁻¹ is 93% as strong as the strongest, so a small error could make them change places.", "A spectrum might not resolve the strongest and the lines at 139.9 and 141.9 cm⁻¹. As one line, they would have an efficiency of 30692 × 10⁻⁹ per cm and steradian, but only vibrations that symmetry makes equal count as one line here.", "In the vibration at 140 cm⁻¹, with the largest move of an atom taken as 0.1 Å, the first-order changes of length include −0.07 to +0.08 Å for Cd–Sb (2.85 to 2.99 Å long, and changing most at 2.85), −0.09 to +0.08 Å for Na–Sb (3.07 to 3.57 Å long, and changing most at 3.24) and −0.02 to +0.07 Å for Yb–Sb (3.12 to 3.26 Å long, and changing most at 3.12).", "For the three strongest lines above 50 cm⁻¹ by the unsettled areas, the sites with at least 15% of the kinetic energy are: Sb1 (40%) and Cd (33%) in the A1 line at 140 cm⁻¹; Na2 (41%) and Sb2 (18%) in the A1 line at 101 cm⁻¹; Cd (44%) and Yb (31%) in the A1 line at 63 cm⁻¹. An element's sites are numbered in the structure's order.", "The Raman tensors hadn't settled with the k-points and the real-space grids. The DFT code bounds their error by 3473% of the largest entry, and a strength goes as their square.", "With a least direct gap of only 0.10 eV in r²SCAN+rVV10, the Raman strengths are rough, and in our test a gap of 1.2 eV gave ZnO the wrong strongest line. They grow fast as a gap narrows, so any error in the gap shows in them, and a laser of 2.33 eV that is near the real gap, or above it, gives other strengths, by resonance.", "Polar modes are given at their transverse frequencies, with only the Raman area that is scattered within about 15 cm⁻¹ of those. Their longitudinal and oblique waves scatter at other frequencies, up to 208 cm⁻¹, and are left out of the lines, the total and the shares.", "Spin–orbit coupling, which this spectrum leaves out, closes the crystal's calculated gap, and if it closes the real one these values don't hold.", "The remaining notes are on the crystal's structure and ground state.", "Spin–orbit coupling takes the ground state's density of states at the Fermi level from 0.00 to 3.11 per eV per atom."]}, "run_times": {"this_property": ["r²SCAN+rVV10 finite-difference Γ-point phonons with their ground state, 2 runs (12 atoms): 46 min (280 k-points) and 48 min (120 k-points) on 16 vCPUs (Intel Xeon).", "r²SCAN DFPT permittivity and Born charges with their ground state (12 atoms, 120 k-points, 1,280-point k-mesh for the field's response in a reduced basis): 6.7 min on 16 vCPUs (AMD EPYC).", "r²SCAN DFPT permittivity and Born charges with their ground state (12 atoms, 480 k-points, 3,696-point k-mesh for the field's response in a reduced basis): 30 min on 32 vCPUs (Intel Xeon).", "r²SCAN DFPT Raman tensors and χ⁽²⁾ with their ground state, 2 runs (12 atoms, 896-point k-mesh for the field's response in a reduced basis): 87 min (45 k-points) and 92 min (112 k-points) on 16 vCPUs (Intel Xeon).", "Together these used 91 vCPU-hours."]}}